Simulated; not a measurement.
{"formula": "V12Ga3Ge", "space_group": "Pmmm", "property": "relaxed structure and formation energy", "method": {"name": "r²SCAN", "program": "dft", "known_error": "On magnetic metals in our tests, it missed measured formation enthalpies by 0.08 eV per atom and volumes by 2% on average. Its competing phases and elements may have used any of our builds. Put on one zero, their energies agreed within 0.13 meV per atom in nine of ten, but about one magnetic run in fifty ended in another state."}, "notes": ["A learned potential took the relaxation's first steps, and DFT finished it. No distortion of lower symmetry was looked for, except any that an order of spins or orbitals brings, so the crystal may be unstable against one.", "The hull is built from a list of measured and predicted phases of these elements, in the same method. Most of those were relaxed by a learned potential and then loosely by DFT, which in a few left the potential's cell as it was.", "In our tests the cohesive energies of 22 transition metals missed by 0.4 eV per atom on average, and a compound carries its elements' errors in proportion.", "The states at the Fermi level are averaged over about 0.1 eV.", "A label such as V1 counts that element's sites, in the structure's order.", "The formation energy is relative to bcc V, α-Ga and diamond Ge.", "Our list of phases has no other structure of this formula, so none was compared.", "r²SCAN can give a metal moments that are too large, or that the real one lacks, and can choose the wrong order."], "values": {"formation_energy_eV_per_atom": -0.267, "energy_above_hull_meV_per_atom": 37, "cohesive_energy_eV_per_atom": 4.55, "band_gap_eV": 0.0, "states_at_fermi_level_per_eV_per_atom": 1.08, "unenhanced_sommerfeld_coefficient_mJ_per_K2_per_mol_of_atoms": 2.55, "density_g_per_cm3": 6.91, "volume_Å3_per_atom": 13.42, "magnetic_order": "ferromagnetic", "kind_of_order_is_decided_in_this_method": true, "net_moment_μB_per_formula_unit": 5.47, "dimensions_of_bonding": 3, "is_polar": false, "nearest_neighbours_Å": {"V–V": 2.33, "V–Ge": 2.64, "V–Ga": 2.65}, "neighbours": {"V1 and V3": "10 V (2 at 2.33 to 2.38 and 8 at 2.90 to 2.93 Å) and 4 Ga at 2.65 to 2.67 Å", "V2 and V4": "10 V (2 at 2.36 to 2.40 and 8 at 2.89 to 2.92 Å), 2 Ga at 2.65 Å and 2 Ge at 2.65 to 2.67 Å", "V5": "10 V (2 at 2.37 to 2.38 and 8 at 2.89 to 2.93 Å), 1 Ge at 2.64 Å and 3 Ga (2 at 2.66 and 1 at 2.67 Å)", "Ga1 and Ga2": "12 V at 2.65 to 2.67 Å [icosahedron]", "Ge": "12 V (4 at 2.64, 4 at 2.65 and 4 at 2.67 Å) [icosahedron]"}, "lowest_mixture_of_other_formulas": [{"formula": "V3Ga", "space_group": "Fm-3m", "share_of_atoms": 0.75, "formation_energy_eV_per_atom": -0.278, "structure_is_from": "our own calculations"}, {"formula": "V3Ge", "space_group": "Pm-3n", "share_of_atoms": 0.25, "formation_energy_eV_per_atom": -0.384, "structure_is_from": "the Materials Project"}], "energy_above_that_mixture_meV_per_atom": 37}, "structure": {"cell": {"a": 4.753, "b": 4.759, "c": 9.493}, "sites": [["V", "2m", 0, 0.2496, 0], ["V", "2n", 0, 0.2517, 0.5], ["V", "2s", 0.5, 0, 0.1228], ["V", "2s", 0.5, 0, 0.3735], ["V", "4x", 0.2507, 0.5, 0.2518], ["Ga", "1f", 0.5, 0.5, 0], ["Ga", "2q", 0, 0, 0.2506], ["Ge", "1h", 0.5, 0.5, 0.5]], "relaxed_in": "r²SCAN", "before_relaxation": {"source": "a calculated one from the Alexandria database", "space_group": "Pmmm", "cell": {"a": 4.777, "b": 4.779, "c": 9.547}, "sites": [["V", "2m", 0, 0.2504, 0], ["V", "2n", 0, 0.252, 0.5], ["V", "2s", 0.5, 0, 0.1234], ["V", "2s", 0.5, 0, 0.3746], ["V", "4x", 0.2505, 0.5, 0.2514], ["Ga", "1f", 0.5, 0.5, 0], ["Ga", "2q", 0, 0, 0.2505], ["Ge", "1h", 0.5, 0.5, 0.5]]}}, "notes_on_the_results": {"notes": ["The relaxed crystal is itself among the listed phases, one from Alexandria."]}, "run_times": {"relaxation_and_ground_state": ["The learned potential PET-OMat, first guess at the structure, which DFT may not use (16 atoms): 12 s on 4 vCPUs (AMD EPYC).", "r²SCAN single point, 2 runs (16 atoms): 26 s (192 k-points, light settings) and 30 s (48 k-points, spin-polarised) on 4 vCPUs (AMD EPYC).", "r²SCAN single point, 11 runs (16 atoms): from 9 s (192 k-points, spin-polarised, light settings) to 30 s (448 k-points, spin-polarised) on 16 vCPUs (AMD EPYC), summing to 3.1 min.", "r²SCAN relaxation, 2 runs (16 atoms): 39 s (448 k-points, 8 steps) and 60 s (180 k-points, spin-polarised, 7 steps) on 16 vCPUs (AMD EPYC).", "r²SCAN single point (16 atoms, 192 k-points, spin-polarised, light settings): 47 s on 16 vCPUs (AMD EPYC).", "r²SCAN single point with band energies (16 atoms, 448 k-points, bands at 207 k-points, spin-polarised): 33 s on 16 vCPUs (AMD EPYC).", "Together these used 1.7 vCPU-hours."]}}